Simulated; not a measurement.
{"formula": "PrNiIn", "space_group": "P-62m", "property": "orbital make-up of the electronic states", "method": {"name": "r²SCAN, with Löwdin's projections of the states", "program": "our DFT code", "known_error": "In our tests on 61 crystals, our DFT code and VASP agreed within 0.05 eV on a centre and 1 point on a share nine times in ten, but another choice of orbitals often changes a share by 10 to 60% of itself, and typically moves a centre by 0.1 eV, or by 0.3 for an early metal's d and 0.7 for a metal's p."}, "notes": ["Our DFT code projects the states on free atoms' orbitals, made orthogonal by Löwdin's method, and our own script averages over energy, so counts and shares are approximate.", "A shell's centre is the mean energy of the middle 80% of its filled states, over all its element's atoms, and its marks are the means around their 10% and 90% points. Its count includes its share of the bonds, so a formally empty shell has one too.", "Energies are from the Fermi level, and states are counted down to −12 eV, or −17 for Pr 5d, In 5s and In 5p. A shell may have gaps between its marks, so its centre is a mean and needn't be a level. Weight in a distant band can pull a mark far out, and the centre too.", "Densities of states are of both spins, and are converged to about 5%, except beside narrow peaks and in dips. Those at the Fermi level are averaged over about 0.1 eV, so beside a steep edge they take in its tail.", "The rest of the states lies in shells that aren't named, such as most elements' outer s, or in no orbital, as between the atoms. Most metals' empty p shells aren't projected on, so their neighbours' counts and shares take in part of that weight.", "The d shell of Pr is wide enough to take in part of the neighbours' states, so its weight in the filled states and at the Fermi level can be too high.", "These states are calculated without spin–orbit coupling, which would split In 5p.", "The remaining notes are on the crystal's structure and ground state.", "Pr is calculated as trivalent, with its 4f electrons held in the core, so their moment and levels are left out. Its PAW file is pslibrary's, regenerated with an added f projector that was set by agreement with VASP."], "caution": "The crystal's structure or ground state is in some doubt; see the notes after the results.", "values": {"filled_shells": {"Pr 5d": {"electrons_per_atom": 2.3, "centre_eV": -2.01, "lower_mark_eV": -4.9, "upper_mark_eV": -0.3}, "Ni 3d": {"electrons_per_atom": 8.9, "centre_eV": -1.57, "lower_mark_eV": -2.2, "upper_mark_eV": -0.9}, "In 5s": {"electrons_per_atom": 1.2, "centre_eV": -5.71, "lower_mark_eV": -7.7, "upper_mark_eV": -2.5}, "In 5p": {"electrons_per_atom": 2.2, "centre_eV": -2.24, "lower_mark_eV": -5.3, "upper_mark_eV": -0.3}}, "states_at_the_fermi_level_per_eV_per_atom": 0.96, "mean_states_per_eV_per_atom_in_ranges_from_the_fermi_level": {"−1.5 to 0 eV": 1.29, "−0.3 to 0 eV": 0.76, "0 to 0.3 eV": 0.68, "0 to 1.5 eV": 0.56}, "shares_at_the_fermi_level_percent": {"Pr 5d": 37, "In 5p": 32, "Ni 3d": 22, "In 5s": 2, "the rest": 8}, "states_at_the_fermi_level_per_eV_per_atom_of_its_element": {"Pr 5d": 1.06, "Ni 3d": 0.65, "In 5s": 0.045, "In 5p": 0.92}}, "structure": {"cell": {"a": 7.532, "c": 3.99}, "sites": [["Pr", "3f", 0.4154, 0, 0], ["Ni", "1a", 0, 0, 0], ["Ni", "2d", "1/3", "2/3", 0.5], ["In", "3g", 0.7562, 0, 0.5]], "relaxed_in": "r²SCAN", "starting_structure": "a calculated one from the Materials Project"}, "ground_state": {"method": "r²SCAN", "program": "our DFT code", "energy_above_hull_meV_per_atom": 7, "magnetic_order_without_4f_moments": "none"}, "notes_on_the_results": {"notes": ["Within 1.5 eV of the Fermi level the density of states, per eV and atom and averaged over about 0.1 eV, is highest (4.11) at the lower end of that range. Within 1.5 eV of the Fermi level it is lowest (0.43) at +0.75 eV.", "The remaining notes are on the crystal's structure and ground state.", "Learned potentials relaxed some other structures of this formula and put them higher, and DFT didn't calculate them, so one may still be lower."]}, "run_times": {"this_property": ["Our DFT code, r²SCAN single point with density of states (9 atoms, 324 k-points, 1,700-point k-mesh for the density of states): 25 s on 16 vCPUs (AMD EPYC)."]}}